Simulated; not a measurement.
{"formula": "Ba3AlF9", "space_group": "Pnma", "property": "point defect", "of": {"defect": "S on F's site", "site": ["F", "4c", 0.3601, 0.25, 0.6523]}, "method": {"name": "r²SCAN supercell at one k-point, searched from several starting structures in PBEsol, relaxed in VASP, given its energies by single points in our DFT code, corrected for its size, and set against HSE06's band edges", "program": "VASP 6.6.1 for the supercells' structures, with our DFT code for their energies, our DFT code for the band edges and the permittivity, and pydefect 0.10.1 for the correction", "known_error": "Twenty-four acceptors' levels were 0.26 eV from measured ones on average, and mostly too deep; formation energies were 0.5 eV off for Schottky and Frenkel pairs, nearly all in halides, and a like calculation of neutral oxygen vacancies was 0.8 eV off. All those tests but the oxygen vacancies' had VASP's energies for the supercells, and not our DFT code's. The cells weren't relaxed again in our DFT code, which would usually change the energies only slightly. A capture's relaxation and emission peak are more sensitive to that."}, "notes": ["The remaining notes are on the crystal's structure and ground state.", "The gap of a halide in r²SCAN is typically 25 to 35% too narrow, by our tests."], "caution": "Some of these results are doubtful; see the notes after them.", "structure": {"cell": {"a": 10.072, "b": 5.543, "c": 14.835}, "sites": [["Ba", "4c", 0.053, 0.25, 0.1015], ["Ba", "4c", 0.1699, 0.25, 0.5429], ["Ba", "4c", 0.2653, 0.25, 0.8202], ["Al", "4c", 0.4788, 0.25, 0.1682], ["F", "4c", 0.1381, 0.25, 0.275], ["F", "4c", 0.3281, 0.25, 0.1011], ["F", "4c", 0.3601, 0.25, 0.6523], ["F", "8d", 0.0458, 0.0179, 0.4071], ["F", "8d", 0.0812, 0.5192, 0.7413], ["F", "8d", 0.1491, 0.0032, 0.9567]], "relaxed_in": "r²SCAN", "starting_structure": "a measured one from the Crystallography Open Database"}, "values": {"host_band_gap_eV": 8.95, "stable_charges": [3, 1, 0, -1], "further_charges_may_be_stable": true, "transition_levels": [{"charges": "+3/+1", "above_valence_band_eV": 2.88, "below_conduction_band_eV": 6.07}, {"charges": "+1/0", "above_valence_band_eV": 3.32, "below_conduction_band_eV": 5.62}, {"charges": "0/-1", "above_valence_band_eV": 4.13, "below_conduction_band_eV": 4.82}], "formation_energy_with_fermi_level_at_valence_band_top_eV": {"+3": null, "+2": -4.09, "+1": null, "0": 1.78, "-1": 5.91}, "formation_energy_with_fermi_level_in_mid_gap_eV": 1.44, "growth_for_these_energies": {"favours_the_defect": "most", "chemical_potentials_from_elements_at_0_K_eV": {"S": -0.03, "F": -3.75}, "in_equilibrium_with": ["the phases into which the crystal would decompose, in its place", "solid BaF₂ from the Materials Project", "solid BaSF"]}, "unpaired_electrons": {"+3": null, "+1": null, "0": 1, "-1": 0}, "capture_of_a_carrier": {"charge_before": 0, "captures": "electron", "zero_phonon_line_eV": 4.82, "relaxation_energy_eV": 1.4, "mean_phonon_energy_meV": 36, "huang_rhys_factor": 38.6, "classical_barrier_to_nonradiative_capture_eV": 2.08, "emission_peak_if_radiative_eV": 3.41, "emission_width_at_300_K_eV": 0.68}}, "ground_state": {"method": "r²SCAN", "program": "our DFT code", "energy_above_hull_meV_per_atom": 8, "magnetic_order": "none"}, "notes_on_the_results": {"notes": ["Charges from +3 to −1 were calculated, in a supercell of 104 atoms whose images lie 11.1 Å apart. There, at one mean-value k-point, away from Γ, VASP relaxed 19 defect structures with PBEsol, and then, with r²SCAN, the best at each charge that the defect held. A relaxation stops, often at its first step in the second functional, once it is predicted to gain under 4 meV more in the first or 8 meV in the second, and that gain is counted. One that runs out of steps may have up to 50 meV left. The size correction (after Kumagai and Oba) uses a static permittivity of 8 to 55 by axis. Of three sites it is on the one that is lowest at a charge of −1, by 0.46 and 0.97 eV in PBEsol. Its other charges were started only there, and on another site its levels may differ. Of the six sites that F has, only three were calculated.", "Aligned by the mean electrostatic potential, HSE06's valence-band top lies 1.06 eV below r²SCAN's, and its conduction-band bottom 0.29 eV above r²SCAN's, whose gap is 7.61 eV with the supercell's settings. Unless it is said below, a deep level stays put while those edges move, so its depth changes by that edge's shift.", "The formation energies and levels are from single points in our DFT code with r²SCAN, at the same k-point, on the structures that VASP relaxed: the perfect cell's and the defect's at charges of +3, +2, +1, 0 and −1. The elements' energies are our DFT code's too, as the chemical potentials are. The structures, the spins, the orbitals that decide which states count and the relaxation that follows a capture are VASP's. So are r²SCAN's own gap and band edges above, and the energy by which the perfect crystal traps a carrier, which therefore compares only roughly with the energies here.", "The level (+3/+1) takes more than one electron at once (negative U), and there the charge +2 lies 0.33 eV higher.", "At a charge of −1, it has 5 Ba at 2.93 to 3.35 Å and 8 F at 3.17 to 3.45 Å, where F had 4 Ba at 2.51 to 3.00 Å and 6 F at 3.11 to 3.32 Å, and lies 0.5 Å off the site. At a charge of 0, with one unpaired electron and 84% of the atoms' spin on one S, it has 8 F at 2.89 to 3.42 Å and 5 Ba at 3.01 to 3.43 Å, where F had 4 Ba at 2.51 to 3.00 Å and 5 F at 3.11 to 3.32 Å, and lies 0.6 Å off the site. At a charge of +1, it has 1 F at 1.77 Å and 2 Ba at 3.11 to 3.15 Å, where F had 4 Ba at 2.51 to 3.00 Å (of which 2 Ba are now 3.09 to 3.35 Å away), and lies 0.7 Å off the site, and one F atom has moved 1.4 Å towards the defect's site. At a charge of +3, it has 3 F at 1.67 to 2.03 Å, where F had 4 Ba at 2.51 to 3.00 Å (of which 4 Ba are now 3.44 to 4.41 Å away), and lies 2.2 Å off the site, and one Ba atom has moved 1.1 Å away from the defect's site.", "These energies put the crystal 8 meV per atom above its competing phases of other formulas, which is within the functional's error, so it is taken as level with them, which narrows the chemical potentials' range or fixes them.", "At a charge of 0 the defect can capture an electron from the conduction-band bottom, which frees 4.82 eV. The atoms then move, by 5.8 amu^½ Å in mass-weighted distance, and give 1.40 eV to phonons, so the emission peaks at 3.41 eV. Of that relaxation, 0.64 eV is the correction for the cell's size, mostly for the ions' polarisation beyond it. The motion and its forces are only those within the cell. By the forces that set off that motion, the phonons' mean energy is 36 meV, and so the Huang–Rhys factor is 39. That makes the band 0.53 eV wide at half its height in the cold, and 0.68 eV at 300 K. The two states' parabolas cross 2.1 eV up, which is the classical barrier to capture without light. Any error in HSE06's gap passes into these energies. Stiff modes rule the phonons' mean energy, so the Huang–Rhys factor is a lower bound. The electron is taken from its band's edge, though by this method it first traps itself in this crystal, by 0.82 eV, which would lower the zero-phonon line by as much. In our tests in GaN, this method's emission peaks were 0.15 to 0.9 eV too low.", "F₂ is taken as no richer than at 1000 K and 1 bar, and all else is at 0 K. With the Fermi level near enough to the valence-band top, or less than 3.04 eV below the conduction-band bottom, its energy is below zero, so it would form until it had pushed the Fermi level back.", "No charge more positive than +3 was calculated, though it may reach one, so a level may be missing, and the formation energy too high. At a charge of +3 it has moved so far that it is really an interstitial beside a vacancy. Only the nearest neighbours are listed, so longer bonds may be left out. HSE06 often makes so wide a gap too narrow, by a few tenths of an eV or, in the widest, by over 2 eV, so levels may lie further from one edge or both than is given, and one just inside the true gap may be missed. The edges' error also passes into the formation energies of charged states, and of those with a shallow or localised carrier.", "With two or more holes, this defect may have a lower structure than the search found, since the atoms around it can then bond or move in more ways than were tried. So the values that this is likeliest to change aren't given, and the others are for the structures that were found."]}, "run_times": {"this_property": ["Our DFT code, r²SCAN single point (52 atoms, 12 k-points): 26 s on 4 vCPUs (AMD EPYC).", "Our DFT code, HSE06 single point (52 atoms, 8 k-points): 2.5 min on 32 vCPUs (AMD EPYC).", "Our DFT code, r²SCAN single point with band energies (52 atoms, 30 k-points, bands at 4 k-points): 21 s on 16 vCPUs (AMD EPYC).", "Our DFT code, r²SCAN DFPT Γ-point phonons, permittivity and Born charges with their ground state (52 atoms, 12 k-points, further k-points of its own for the field's response): 3.6 min on 16 vCPUs (AMD EPYC).", "pydefect, finite-size charge corrections, 22 runs: 2 to 4 s each on 4 vCPUs, summing to 66 s.", "Our DFT code, r²SCAN single point, 6 runs (104 atoms, 1 k-point): from 45 s to 4.6 min (spin-polarised) on 4 vCPUs (Intel Xeon), summing to 14 min.", "Its runs, timed or not, include those on the perfect crystal, and any on an element, but not those behind its hull of competing phases."]}}